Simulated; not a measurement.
{"formula": "W2B3", "space_group": "Imm2", "property": "plasma frequency and Fermi velocity", "method": {"name": "r²SCAN", "program": "The DFT code and BoltzTraP2 26.3.1", "known_error": "In our tests on 28 metals, its plasma frequencies missed the measured ones by 13% in the median and were mostly too high, most of all in the magnets Fe and FeSn, at 1.7 and 2.6 times the measured."}, "notes": ["BoltzTraP2 interpolated the bands from 674 irreducible k-points. The sums over the Fermi surface are at 300 K, without spin–orbit coupling. The plasma frequency is Drude's, unscreened. All electrons are taken to have one mean free path λ, which isn't calculated. Correlations that make electrons heavier are left out."], "values": {"plasma_frequency_eV": 5.61, "rms_fermi_velocity_1e5_m_per_s": 6.81, "resistivity_times_mean_free_path_1e-16_ohm_m2": 11.0, "lowest_plasma_frequency_eV": 5.4, "highest_plasma_frequency_eV": 5.8, "resistivity_times_mean_free_path_along_best_axis_1e-16_ohm_m2": 10.0, "resistivity_times_mean_free_path_along_worst_axis_1e-16_ohm_m2": 12.1}, "structure": {"cell": {"a": 3.034, "b": 3.081, "c": 10.373}, "sites": [["W", "2a", 0, 0, 0], ["W", "2b", 0, 0.5, 0.2444], ["B", "2a", 0, 0, 0.4128], ["B", "2a", 0, 0, 0.5838], ["B", "2b", 0, 0.5, 0.8215]], "relaxed_in": "r²SCAN", "starting_structure": "a calculated one from the Alexandria database"}, "ground_state": {"method": "r²SCAN", "program": "dft", "energy_above_hull_meV_per_atom": 73, "magnetic_order": "none"}, "notes_on_the_results": {"notes": ["The plasma frequency is 5.80 eV along a, 5.63 along b and 5.40 along c, with a root mean square of 5.61.", "The resistivity times λ is 10.0 × 10⁻¹⁶ Ω m² along a, 11.0 along b and 12.1 along c, with a harmonic mean of 11.0."]}, "run_times": {"this_property": ["r²SCAN single point with band energies, 3 runs (5 atoms, 972 k-points): from 13 s (bands at 320 k-points) to 16 s (bands at 674 k-points) on 4 vCPUs (AMD EPYC), summing to 44 s.", "BoltzTraP2, band interpolation and Boltzmann transport, 2 runs (5 atoms, 3 bands): 7 s (278 irreducible k-points) and 8 s (674 irreducible k-points) on 4 vCPUs (AMD EPYC).", "Together these used 3.9 vCPU-minutes."]}}